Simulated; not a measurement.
{"step": "cyclo[CCCHCHCHCH]* → CCHCHCHCHC*", "face": "tetragonal MoSi₂(110)", "about": "Part of a network of reactions for the thermal atomic layer deposition of MoSi2 on itself. The slab was cut from the crystal at rev-vdW-DF2's lattice (a = 3.215, c = 7.867 Å), and is 6.8 Å thick, with its lowest 50% of atoms held and Mo and Si outermost. In rev-vdW-DF2 its surface energy is 8% above that of the lowest face that was tried, (112), at chemical potentials midway between those of the film's equilibria with its two neighbouring solids. In rev-vdW-DF2's tests of this slab with Cl, CO and an adatom, a finer k-mesh than the energies' moved an energy of adsorption by up to 0.005 eV (0.2%), a wider cell (where the site was the same) by 0.007 eV (0.3%), and more held layers by 0.04 eV (2.1%), where the percentages are of those energies' mean size. The film is taken to be this form of the crystal, though it may grow in another, or be amorphous.", "method": "Plane-wave PAW DFT in our DFT code. rev-vdW-DF2 made the structures and vibrations, from starts that learned potentials proposed, and r²SCAN+rVV10, optB88-vdW and RPBE are single points on those structures. optB88-vdW is close kin to rev-vdW-DF2, so their agreement shows little, and RPBE has no dispersion, so it binds large fragments too weakly. A star marks what is adsorbed. Each fragment is alone in its cell on a clean face, where a film that grows is crowded and rough. Energies are electronic, with no zero-point energy unless they say so. The slab is Mo28Si56, with its lowest 42 atoms held, in a cell of 1.25 nm² by 25 Å, with a dipole correction. Its k-mesh is 2×2 shifted for structures and 3×3 for energies, which are extrapolated from a Gaussian smearing of 0.2 eV. Each energy had a search for lower electronic states. rev-vdW-DF2's also tested for a magnet, and the other methods have spin only where it found one. Wavenumbers are with the slab held still, so by the reduced mass the stretch of a bond to one of its atoms is too low, by up to about half where that atom is much the lighter. Reactants and products are each at their lowest found, and apart, from runs that aren't among those timed here. Atoms count as bonded within 1.22 times the sum of their covalent radii plus 0.1 Å, and hollows of different stacking aren't told apart.", "search": "The learned potential PET-MAD began 18 scans and 40 guesses with the bonds half made, and refined the lowest, which it also tried at 24 other places. Another learned potential climbed from 32 copies of the lowest tops. DFT tried 3 of the lowest paths, and a lower one may exist. Moves between sites and conformers are taken to be faster than the step. One calculator jumped between all these structures, which is the likely cause of any warning on its trajectory's energy.", "known_errors": ["Against 15 barriers of small molecules on Ru, Rh, Ir and NiAl, derived from measurements (three are those of functionals that match molecular beams, one of them RPBE), the mean absolute error was 0.41 eV (46% of the mean size) in rev-vdW-DF2, 0.50 (55%) in r²SCAN+rVV10, 0.35 (39%) in optB88-vdW and 0.16 (18%) in RPBE. On average rev-vdW-DF2 put the 7 from the gas 0.56 eV (77%) too low, the 5 splittings on the surface 0.29 eV (31%) too low and the 3 recombinations 0.28 eV (22%) too high. In rev-vdW-DF2, 29 differences between them of over 0.2 eV (0.87 on average) were 58% off, and 86% had the right sign. So rev-vdW-DF2 missed our pass mark (0.2 eV and 25%, with differences under 50% off and 85% right in sign). RPBE met it. Trends between faces are barely tested. No measured case had a halogen, a precursor or a large ligand, or was on Mo or a silicide.", "A random 162 steps were searched again on PET-MAD alone, about three times as hard and from another seed. In rev-vdW-DF2 its top was over 0.1 eV lower (about 14% of a typical barrier) in 24, and that much higher in 11. Only 10 of the lower ones were converged saddles that lead to the products, and those were at most 0.5 eV lower.", "As a test of the program alone, VASP made r²SCAN+rVV10 single points on the same structures for 1099 steps of smaller fragments without spin. Its barriers differed from our DFT code's by a mean 0.004 eV (0.6% of their mean size), and by at most 0.03."], "outcome": "The top is a saddle that was converged on DFT's forces, with a negative curvature along its mode. DFT relaxations from its two sides gave the structures before and after it. Those could stop at 0.05 eV/Å, so either may be a shelf and no true minimum.", "top_above_the_reactants_eV": {"rev-vdW-DF2": 2.02, "r²SCAN+rVV10": 2.21, "optB88-vdW": 2.06, "RPBE": 2.21, "range": "0.19 eV, 9% of their mean size (0.19 eV without RPBE)"}, "reaction_energy_eV": {"rev-vdW-DF2": -0.11, "r²SCAN+rVV10": -0.27, "optB88-vdW": -0.01, "RPBE": 0.37, "range": "0.64 eV, 337% of their mean size (0.26 eV without RPBE)", "signs": "differ, but only by RPBE's"}, "rates": {"about": "By transition-state theory, at kT/h over the highest in free energy of the top and the two sides, with no tunnelling, diffusion or count of equivalent paths. Where two fragments meet, a constant is per site, and is to be multiplied by both coverages. The adsorbate's atoms vibrate harmonically on a rigid slab, with imaginary modes and those under 50 cm⁻¹ raised to that, which understates the entropy of what is loosely bound.", "°C": [200, 300, 400], "forward": {"rev-vdW-DF2_zero_point_change_to_the_top_eV": -0.14, "rev-vdW-DF2_prefactor_over_the_top_at_300_°C_per_s": "1.1e+13", "log10_rate_constant_per_s": {"rev-vdW-DF2": [-7.1, -3.5, -0.9], "r²SCAN+rVV10": [-9.1, -5.2, -2.4], "optB88-vdW": [-7.5, -3.8, -1.2], "RPBE": [-9.2, -5.2, -2.4], "range": [2.1, 1.7, 1.5], "range_without_RPBE": [2.0, 1.7, 1.5]}}, "backward": {"rev-vdW-DF2_zero_point_change_to_the_top_eV": -0.07, "rev-vdW-DF2_prefactor_over_the_top_at_300_°C_per_s": "6.6e+13", "log10_rate_constant_per_s": {"rev-vdW-DF2": [-8.2, -4.3, -1.5], "r²SCAN+rVV10": [-11.9, -7.3, -4.1], "optB88-vdW": [-7.5, -3.7, -1.0], "RPBE": [-5.2, -1.8, 0.6], "range": [6.7, 5.5, 4.7], "range_without_RPBE": [4.4, 3.6, 3.1]}}}, "in_rev-vdW-DF2": {"apart": {"cyclo[CCCHCHCHCH]*": "C to 1 Mo and 1 Si (×2)", "CCHCHCHCHC*": "C to 2 Mo and 2 Si (×2); C to 1 Mo (×2)"}, "along_the_path": {"before": {"eV_against_the_top_on_the_structures_mesh": -1.77, "parting_C1–C2_Å": 1.45, "bonded": "C to 1 Mo and 1 Si (×2); C to 1 Mo"}, "top": {"eV_against_the_top_on_the_structures_mesh": 0.0, "parting_C1–C2_Å": 2.6, "bonded": "C to 1 Mo and 2 Si (×2); C to 1 Mo"}, "after": {"eV_against_the_top_on_the_structures_mesh": -1.41, "parting_C1–C2_Å": 2.87, "bonded": "C to 2 Mo and 2 Si; C to 1 Mo and 2 Si; C to 1 Mo"}}, "at_the_top": {"bonds_to_the_slab_Å": {"C1–Mo(s)": [2.02], "C1–Si(s)": [2.09, 2.24], "C2–Si(s)": [1.86, 1.94], "C2–Mo(s)": [2.17], "C3–Mo(s)": [2.59]}, "own_bonds_Å": {"C2–C3": 1.4, "C3–C5": 1.43, "C5–C7": 1.39, "C1–C9": 1.4, "C7–C9": 1.43}, "bader_charge_e": -2.42, "bader_charges_e": {"C1": -0.93, "C2": -1.45, "C3": -0.09, "C5": -0.01, "C7": -0.03, "C9": -0.03}, "work_function_eV": {"clean": 4.45, "with_it": 4.24}, "d_band_centre_of_the_bonded_atoms_when_clean_eV": -0.11, "largest_move_of_a_slab_atom_Å": 0.17, "wavenumbers_cm-1": "151i 76 100 146 222 278 319 383 444 482 534 642 668 734 802 849 919 931 1061 1206 1207 1229 1320 1403 1441 1484 2965 2978 3043 3063", "structure_Å": "C1 0.00 0.00 1.47; C2 -0.84 2.45 1.22; C3 -0.51 3.19 2.36; H4 -1.19 3.96 2.76; C5 0.55 2.76 3.21; H6 0.92 3.47 3.96; C7 1.05 1.47 3.31; H8 1.77 1.32 4.13; C9 0.69 0.25 2.65; H10 1.04 -0.65 3.17; Si(s) 0.46 1.52 0.11; Si(s) 1.42 -1.04 0.08; Mo(s) -1.20 -0.58 -0.05; Si(s) -2.20 2.00 0.05; Mo(s) -0.31 4.14 -0.04"}}, "run_times": ["a search for a fragment's poses with the learned potential PET-MAD (94 atoms): 688 s on 16 vCPUs (AMD EPYC).", "a search for a step's saddles with the learned potential PET-MAD (94 atoms): 962 s on 16 vCPUs (Intel Xeon).", "rev-vdW-DF2 search for a saddle and its ends in our DFT code, with the learned potential PET-MAD choosing the steps, 2 runs (94 atoms): 809 to 919 s each on 16 vCPUs (Intel Xeon).", "rev-vdW-DF2 relaxation of a slab in our DFT code (84 atoms): 23 s on 16 vCPUs (AMD EPYC).", "rev-vdW-DF2 single point on a slab in our DFT code, with a search for lower electronic states, 3 runs (84 to 94 atoms): 23 to 313 s each on 16 vCPUs (AMD EPYC).", "r²SCAN+rVV10 single point on a slab in our DFT code, with a search for lower electronic states, 2 runs (84 to 94 atoms): 89 to 118 s each on 16 vCPUs (AMD EPYC).", "optB88-vdW single point on a slab in our DFT code, with a search for lower electronic states, 2 runs (84 to 94 atoms): 34 to 87 s each on 16 vCPUs (AMD EPYC, Intel Xeon).", "RPBE single point on a slab in our DFT code, with a search for lower electronic states, 2 runs (84 to 94 atoms): 31 to 37 s each on 16 vCPUs (AMD EPYC).", "searches for saddles and their ends with a learned potential, and not DFT (94 atoms): 23 s on one shared H100.", "rev-vdW-DF2 force constants of an adsorbate by finite differences in our DFT code, 2 runs (94 atoms): 458 to 479 s each on 16 vCPUs (AMD EPYC)."]}